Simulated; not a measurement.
{"molecule": "MeC≡CMe", "what": "The cross section and rate for the ionisation of 2-butyne by electrons, with its polarisability, in the gas", "formula": "C4H6", "smiles": "CC#CC", "about": "Each species is calculated as one molecule in vacuum, in its lowest form found. Molecules are chosen to fill series, and some have never been made.", "series": ["The ions of unsaturated hydrocarbons, in the gas"], "method": {"structure": "The lowest form found of the neutral, a singlet, from starts that the learned potential OrbMol-v2 proposed. It was relaxed in ωB97X-D3(BJ), in PySCF.", "cross_section": "The binary-encounter-Bethe (BEB) model of Kim and Rudd (Phys. Rev. A 50, 3954), a formula with no fitted constant, on the binding and kinetic energies of Hartree–Fock orbitals from PySCF 2.15.1. Those are in def2-TZVP. The level with the largest share (100%) of the orbital that ωB97X-D3(BJ)'s ion lacks is moved to ωB97M-V's vertical ionisation energy, as is any that lies above that, and the others keep Hartree–Fock's energies, which are often too deep. The rates depend strongly on those levels, so they're rougher than the peak. It's the total over all the ions that a collision gives, but leaves out excitation followed by autoionisation. Orbitals of like energies are listed together.", "on_G₀W₀'s_levels": "The same sum, on ωB97X-D3(BJ)'s orbitals in that basis, with their binding energies from PySCF's G₀W₀ (density-fitted, by analytic continuation), and with no level moved. Each estimates a band of the photoelectron spectrum, without spin–orbit coupling, though beyond about 20 eV a real band often breaks up into satellites. Levels that DFT puts deeper than 40 eV only keep DFT's energies, and are marked so. A level's make-up is Löwdin's, in the free atoms' orbitals.", "dipole_and_polarisability": "ωB97M-V without its VV10 term, in PySCF, with all electrons in x2c-TZVPPall and diffuse functions. The polarisability is the electronic part alone, from the dipole in small static fields."}, "checks_against_measurements": ["On 13 measured peak cross sections of main-group molecules (etchants, CO2 and halides of Si, Ga, Ge and Sn), BEB on Hartree–Fock's levels is off by a mean of 1.54 Å² (20.6%), and it misses the limits that were set beforehand (20% in values, 50% in their differences, and 85% of those with the right sign). Its mean signed error is -9.8%, and its largest is 3.71 Å². Its differences between related molecules are 38% off, and 10 of the 11 that are clearly not zero have the right sign. On those 13, BEB on G₀W₀'s levels is off by 22.7%, and misses the limits too. On 7 more (alcohols, oxides of nitrogen and C2H2), which are too few to judge, the two are off by 12.5% and 20.6%, or 16.1% and 19.5% with a rough value for SiMe4.", "The rates, and the cross sections away from the peak, aren't checked.", "On 240 measured photoelectron bands up to 20 eV, of 50 small closed-shell molecules with no metal (matched in order), G₀W₀ is off by a mean of 0.24 eV (1.6%) and at most 1.0 eV, which passes the limit of 3% that was set beforehand. On 58 measured first bands of closed shells, many with heavy atoms, G₀W₀ is off by a mean of 0.15 eV (1.3%) and at most 0.5 eV, which passes the limit of 3% that was set beforehand. Radicals' aren't checked.", "On 16 measured polarisabilities (of hydrides, halides, three metallocenes and OsO4), ωB97M-V is off by a mean of 0.31 Å³ (3.6%), which passes the limit of 6% that was set beforehand, as do its trends. Its mean signed error is -2.2%, and its largest is 0.93 Å³. Its differences between related molecules are 11% off, and 23 of the 23 that are clearly not zero have the right sign."], "vertical_ionisation_energy_eV": {"ωB97M-V": 9.52, "PBE0-D3(BJ)": 9.44, "r²SCAN-D4": 9.32, "B2GP-PLYP-D3(BJ)": 9.67, "CCSD(T)": 9.83}, "Hartree–Fock_orbitals_[binding_eV,kinetic_eV,electrons]": [[9.9, 30.7, 4, "moved to the ionisation energy"], [15.6, 26.2, 4], [16.1, 25.5, 4], [16.2, 38.1, 2], [17.7, 37.4, 2], [24.9, 43.2, 2], [27.2, 36.4, 2], [28.9, 42.6, 2], [305.5, 435.8, 8]], "BEB_cross_section_Å²": {"10 eV": 0.144, "12 eV": 0.772, "15 eV": 1.61, "20 eV": 3.61, "30 eV": 6.69, "50 eV": 9.26, "70 eV": 9.77, "100 eV": 9.46, "200 eV": 7.44, "500 eV": 4.33, "1000 eV": 2.61}, "its_peak": {"eV": 72, "Å²": 9.77}, "BEB_rate_coefficient_for_Maxwellian_electrons_m³_per_s": {"kT = 2 eV": {"value": 3.4e-16, "with_the_methods'_highest_and_lowest_ionisation_energies": [2.8e-16, 3.8e-16]}, "kT = 3 eV": {"value": 2.4e-15, "with_the_methods'_highest_and_lowest_ionisation_energies": [2.1e-15, 2.6e-15]}, "kT = 5 eV": {"value": 1.4e-14, "with_the_methods'_highest_and_lowest_ionisation_energies": [1.3e-14, 1.5e-14]}, "kT = 10 eV": {"value": 6.9e-14, "with_the_methods'_highest_and_lowest_ionisation_energies": [6.6e-14, 7.1e-14]}}, "on_G₀W₀'s_levels": {"G₀W₀_levels_[binding_eV,kinetic_eV,electrons,make-up]": [[9.8, 32.2, 4, "86% C 2p"], [14.8, 26.7, 4, "61% C 2p, 35% H 1s"], [14.9, 38.9, 2, "83% C 2p"], [15.2, 26.0, 4, "67% C 2p, 28% H 1s"], [16.3, 38.2, 2, "63% C 2p"], [22.0, 45.2, 2, "42% C 2p, 39% C 2s"], [24.0, 37.4, 2, "53% C 2s, 26% H 1s"], [25.0, 42.4, 2, "77% C 2s"], [279.5, 435.3, 8, "99% C 1s", "DFT's"]], "BEB_cross_section_Å²": {"10 eV": 0.0431, "12 eV": 0.605, "15 eV": 1.41, "20 eV": 3.77, "30 eV": 7.14, "50 eV": 9.84, "70 eV": 10.4, "100 eV": 10.0, "200 eV": 7.85, "500 eV": 4.56, "1000 eV": 2.76}, "its_peak": {"eV": 72, "Å²": 10.4}, "BEB_rate_coefficient_for_Maxwellian_electrons_m³_per_s": {"kT = 2 eV": 2.8e-16, "kT = 3 eV": 2.2e-15, "kT = 5 eV": 1.4e-14, "kT = 10 eV": 7.2e-14}, "agreement": "Its first level, at 9.84 eV, is 3% above ωB97M-V's vertical ionisation energy. Its peak is 6% above that on Hartree–Fock's levels, and its rate at kT = 3 eV is 8% below theirs."}, "in_ωB97M-V": {"dipole_moment_D": 0.0, "mean_polarisability_Å³": 7.46}, "atoms_in_ωB97X-D3(BJ)_Å": "C 0.000 0.000 0.000; C -1.458 0.022 -0.145; C -2.652 0.040 -0.264; C -4.109 0.062 -0.408; H 0.474 -0.398 -0.901; H 0.388 1.007 0.172; H 0.297 -0.627 0.844; H -4.404 0.648 -1.283; H -4.580 0.507 0.472; H -4.503 -0.950 -0.529", "run_times": ["ωB97X-D3(BJ) relaxations of a neutral species, with its vibrations, and its single points in four functionals and with spin–orbit coupling, and its ions at that structure, its Hartree–Fock orbitals and its dipole in small fields, in PySCF (10 atoms): 196 s on 4 vCPUs (AMD EPYC).", "ωB97X-D3(BJ) single points of a neutral and its cation, with the neutral's Hartree–Fock orbitals and G0W0 levels, in PySCF (10 atoms): 20 s on 4 vCPUs (AMD EPYC)."]}